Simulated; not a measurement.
{"formula": "CaPtAu3", "space_group": "Cmcm", "property": "electric field gradients and quadrupole couplings", "method": {"name": "r²SCAN", "program": "dft", "known_error": "These runs use's own PAW data, which differ from the ground state's."}, "notes": ["The gradients are for atoms at rest. Vzz is the tensor's principal value of largest size. A coupling is the size of eQVzz/h, for the isotope's tabulated quadrupole moment Q (Stone, IAEA, INDC(NDS)-0833, 2021). A site's number counts its element's sites in the structure's order.", "Spin–orbit coupling is left out, which can move the gradients at and beside Pt and Au. In our tests it moved some heavy elements' by next to nothing, and Bi's in Bi₂Se₃ by over half.", "We haven't compared a gradient at Pt with measurement, so the known error doesn't cover it."], "caution": "Some of these results are doubtful; see the notes after them.", "values": {"sites": {"Ca": {"Vzz_1e21_V_per_m2": 2.77, "asymmetry": 0.6, "isotope": "43Ca", "quadrupole_coupling_size_MHz": 2.73, "highest_NQR_line_MHz": 0.563}, "Pt": {"Vzz_1e21_V_per_m2": -20.7, "asymmetry": 0.83}, "Au1": {"Vzz_1e21_V_per_m2": 30.9, "asymmetry": 0.96, "Vzz_axis": "along a", "isotope": "197Au", "quadrupole_coupling_size_MHz": 408, "highest_NQR_line_MHz": 233}, "Au2": {"Vzz_1e21_V_per_m2": -30.1, "asymmetry": 0.01, "Vzz_axis": "at 26° to its shortest bond (to Au)", "isotope": "197Au", "quadrupole_coupling_size_MHz": 398, "highest_NQR_line_MHz": 199}}}, "structure": {"cell": {"a": 5.518, "b": 13.428, "c": 5.45}, "sites": [["Ca", "4c", 0, 0.4088, 0.25], ["Pt", "4a", 0, 0, 0], ["Au", "4c", 0, 0.8193, 0.25], ["Au", "8g", 0.2458, 0.6441, 0.25]], "relaxed_in": "r²SCAN", "starting_structure": "a calculated one from the Alexandria database"}, "ground_state": {"method": "r²SCAN", "program": "dft", "energy_above_hull_meV_per_atom": 57, "magnetic_order": "none"}, "notes_on_the_results": {"notes": ["By Löwdin's projections in the DFT code, Au1's d orbitals hold 9.73 electrons, and dxy + dx²−y² − (dxz + dyz)/2 − dz² is 0.00, with z along the axis of Vzz; Au2's d orbitals hold 9.71 electrons, and dxy + dx²−y² − (dxz + dyz)/2 − dz² is +0.05, with z along the axis of Vzz. These counts move charge from anions to cations, so they compare only between sites with like neighbours, and to about 0.03 electron. A positive imbalance makes Vzz more positive, but uneven p orbitals, which aren't counted, often outweigh it.", "The gradient at Pt is what is left of large parts that cancel.", "The gradient at Au1 and Au2 is less sure than the known error says. Those of linear gold(I) were 11 to 38% too small, and those of square-planar gold(III) up to 1.9 mm/s off, most of all where the measured one is near zero.", "At Ca and Pt, a coarser mesh of k-points may change the gradient by up to a quarter, or by 0.04 × 10²¹ V/m² where it is small.", "Where the asymmetry is near 1, Vzz's sign and axis say little."]}, "run_times": {"this_property": ["r²SCAN single point with electric field gradients (10 atoms, 1,944 k-points): 49 s on 16 vCPUs (Intel Xeon).", "r²SCAN single point with electric field gradients on a coarser k-mesh as a check (10 atoms, 900 k-points): 75 s on 4 vCPUs (Intel Xeon).", "r²SCAN single point (10 atoms, 480 k-points): 36 s on 4 vCPUs (AMD EPYC).", "Together these used 20 vCPU-minutes."]}}